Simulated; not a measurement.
{"formula": "SrAg2ZnF8", "space_group": "P-1", "property": "band gap", "method": {"name": "HSE06, without phonons or spin–orbit coupling", "program": "dft", "known_error": "We have no test on such magnets, and in our tests on 44 magnetic insulators of 3d metals HSE06 missed the measured gap by 0.7 eV on average."}, "notes": ["Whether the gap is direct is judged in the zone of the magnetic cell, which is twice as large as the crystal's primitive cell and folds its bands.", "The remaining notes are on the crystal's structure and ground state.", "r²SCAN can choose the wrong magnetic order, or give one to a crystal that really has none."], "structure": {"cell": {"a": 4.373, "b": 5.242, "c": 7.431, "alpha": 84.18, "beta": 90.22, "gamma": 87.61}, "sites": [["Ag", "2i", 0.4755, 0.4891, 0.2697], ["Sr", "1a", 0, 0, 0], ["Zn", "1b", 0, 0, 0.5], ["F", "2i", 0.1198, 0.7671, 0.3007], ["F", "2i", 0.1343, 0.766, 0.7356], ["F", "2i", 0.3532, 0.2307, 0.4852], ["F", "2i", 0.4443, 0.2599, 0.9619]], "relaxed_in": "r²SCAN", "starting_structure": "a calculated one from the Alexandria database"}, "values": {"band_gap_eV": 2.9, "gap_type": "direct", "least_direct_gap_eV": 2.9, "sizes_of_the_largest_moments_within_atomic_spheres_μB": {"Ag": 0.62}}, "ground_state": {"method": "r²SCAN", "program": "dft", "energy_above_hull_meV_per_atom": 60, "band_gap_eV": 1.13, "magnetic_order": "antiferromagnetic"}, "run_times": {"this_property": ["HSE06 single point with band energies (24 atoms, 24 k-points, bands at 5 k-points, spin-polarised): 1.7 min on 16 vCPUs (AMD EPYC)."]}}